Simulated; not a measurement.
{"formula": "Fr3WH7", "space_group": "Fmm2", "property": "band gap", "method": {"name": "HSE06, without phonons or spin–orbit coupling", "program": "dft", "known_error": "In our one test on a magnet of a 4d or 5d metal HSE06's gap was about 2 eV wider than the measured one, and in 44 magnetic insulators of 3d metals it missed by 0.7 eV on average."}, "notes": ["Whether the gap is direct is judged in the zone of the magnetic cell, which is twice as large as the crystal's primitive cell and folds its bands.", "Spin–orbit coupling, which is left out, may change this gap.", "An atomic sphere holds only a third to three quarters of a 4d or 5d ion's spin.", "The remaining notes are on the crystal's structure and ground state.", "Nearly all the compounds of Fr from which the hull is built are copies of like elements' compounds, so a missing competing phase is likelier than usual.", "The magnetic orders were compared without spin–orbit coupling, which is strong on W, and can change which is lowest.", "r²SCAN can choose the wrong magnetic order, or give one to a crystal that really has none."], "structure": {"cell": {"a": 9.502, "b": 10.028, "c": 9.269}, "sites": [["Fr", "4a", 0, 0, 0], ["Fr", "8b", 0.25, 0.25, 0.2373], ["W", "4a", 0, 0, 0.4812], ["H", "4a", 0, 0, 0.677], ["H", "8c", 0, 0.1859, 0.4812], ["H", "8d", 0.1074, 0, 0.3239], ["H", "8d", 0.182, 0, 0.5367]], "relaxed_in": "r²SCAN", "starting_structure": "a guess, made by putting other elements into another crystal's structure, with its cell estimated from like compounds, by learned potentials and a fit to DFT's volumes"}, "values": {"band_gap_eV": 2.38, "gap_type": "indirect", "least_direct_gap_eV": 2.45, "band_gap_with_spin_orbit_eV": null, "sizes_of_the_largest_moments_within_atomic_spheres_μB": {"W": 0.59}}, "ground_state": {"method": "r²SCAN", "program": "dft", "energy_above_hull_meV_per_atom": 0, "band_gap_eV": 1.66, "band_gap_with_spin_orbit_eV": 1.65, "magnetic_order": "antiferromagnetic"}, "notes_on_the_results": {"notes": ["HSE06 with spin–orbit coupling isn't set up here for magnets. The change that the coupling makes in r²SCAN would leave a gap of 2.36 eV, but what it does to this partly filled shell there needn't hold in HSE06."]}, "run_times": {"this_property": ["HSE06 single point with band energies (22 atoms, 16 k-points, bands at 3 k-points, spin-polarised): 34 s on 32 vCPUs (Intel Xeon)."]}}